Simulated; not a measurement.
{"formula": "Na3Pu3SnS8", "space_group": "R-3m", "property": "Mössbauer parameters", "of": {"nucleus": "119Sn"}, "method": {"name": "r²SCAN", "program": "dft", "known_error": "In our tests its isomer shifts missed 27 measured ones by 0.12 mm/s on average, and its splittings were typically a quarter off, and too large for tin(II)."}, "notes": ["The parameters are for atoms at rest. Velocities are for the γ ray of 23.87 keV. The splitting has the sign of eQVzz, for the excited level's tabulated quadrupole moment Q of −132 mb (Stone, IAEA, INDC(NDS)-0833, 2021).", "The hyperfine field rests on the calculated magnetic order, leaves out its orbital and dipolar parts, and isn't given as a value. At Sb in Pd₂MnSb it was 15% too large (Phys. Rev. C 13, OSTI 7362589).", "The isomer shift is against CaSnO₃ or SnO₂, from the density at the nucleus by a straight line that is fitted to the measured shifts of 27 sites. How well it ranks similar crystals hasn't been tested.", "Spin–orbit coupling is left out, which can move the gradients at and beside Pu and Sn. In our tests it moved some heavy elements' by next to nothing, and Bi's in Bi₂Se₃ by over half.", "The gradients are those of the magnetic state, whose order, uneven filling of the orbitals or slight distortion can give a site a gradient or an asymmetry that the structure's symmetry forbids.", "The remaining notes are on the crystal's structure and ground state.", "A partly filled 5f shell has several states in r²SCAN, and a calculation can end in one that is up to 0.1 eV per atom above the lowest, with another gap and another ranking of the magnetic orders.", "r²SCAN puts the filled 5f levels of plutonium too high and the empty ones too low, which can close a gap, and then makes its magnetic order unreliable.", "r²SCAN can give a metal moments that are too large, or that the real one lacks, and can choose the wrong order."], "caution": "The crystal's structure or ground state is in some doubt; see the notes after the results.", "values": {"sites": {"Sn": {"isomer_shift_mm_per_s": 1.4, "quadrupole_splitting_mm_per_s": 0.11, "Vzz_1e21_V_per_m2": -1.32, "asymmetry": 0, "Vzz_axis": "along c", "contact_hyperfine_field_T": null}}}, "structure": {"cell": {"a": 8.056, "c": 19.872}, "sites": [["Na", "9d", 0.5, 0, 0.5], ["Pu", "9e", 0.5, 0, 0], ["Sn", "3a", 0, 0, 0], ["S", "6c", 0, 0, 0.2562], ["S", "18h", 0.1558, 0.8442, 0.0731]], "relaxed_in": "r²SCAN", "starting_structure": "a calculated one from the Alexandria database"}, "ground_state": {"method": "r²SCAN", "program": "dft", "energy_above_hull_meV_per_atom": 21, "magnetic_order": "ferromagnetic", "kind_of_order_is_decided_in_this_method": false}, "notes_on_the_results": {"notes": ["At Sn the calculation gives a contact hyperfine field of +101.0 T, counted as positive along the crystal's net spin moment.", "By Löwdin's projections, Sn's valence shell holds 1.21 s and 1.91 p electrons, of which the p orbital along the axis of Vzz holds 0.66 electrons, and the two across it 0.62 each on average. These counts move charge from anions to cations, so they compare only between sites with like neighbours, and to about 0.03 electron. In our tests an imbalance of under 0.2 electron followed the gradient poorly. In a few test crystals an s electron was worth about +3.6 mm/s of shift, and a p electron −0.4.", "The remaining notes are on the crystal's structure and ground state.", "The ground state's moments on plutonium are the spins alone, without the orbital moments that spin–orbit coupling brings. The real moments on plutonium, and their order, may be quite different, or they may vanish.", "The magnetic order is undecided, since the lowest states are too close to rank with confidence.", "Spin–orbit coupling takes the ground state's density of states at the Fermi level from 0.28 to 0.36 per eV per atom."]}, "run_times": {"this_property": ["r²SCAN single point with electric field gradients, 2 runs (15 atoms, spin-polarised): 57 s (6×6×6 k-mesh) and 1.7 min (8×8×8 k-mesh) on 16 vCPUs (Intel Xeon).", "r²SCAN single point (15 atoms, 6×6×6 k-mesh, spin-polarised): 23 s on 16 vCPUs (AMD EPYC).", "Together these used 48 vCPU-minutes."]}}